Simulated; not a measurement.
{"formula": "MoSeS", "space_group": "R3m", "property": "point defect", "of": {"defect": "Se vacancy"}, "method": {"name": "DD-RSH-CAM supercell at one k-point, with the atoms held where r²SCAN+rVV10 left them after a search in PBEsol, and corrected for its size", "program": "VASP 6.6.1, with our DFT code for the band gap and the permittivities, and pydefect 0.10.1 for the correction", "known_error": "Seven anion vacancies' levels were 0.2 eV from measured ones on average."}, "notes": ["Charges from +2 to −4 were calculated, in a supercell of 48 atoms whose images lie 9.8 Å apart. There, at one mean-value k-point, away from Γ, VASP relaxed 14 defect structures with PBEsol, and then, with r²SCAN+rVV10, the best at each charge that the defect held. A relaxation stops, often at its first step in the second functional, once it is predicted to gain under 4 meV more in the first or 8 meV in the second, and that gain is counted. One that runs out of steps may have up to 50 meV left. The size correction (after Kumagai and Oba) uses a static permittivity of 6.6 to 16.0 by axis.", "VASP then ran DD-RSH-CAM on four of the defect's structures and on the perfect cell, with the atoms held. Those are the states that were stable in r²SCAN or might become so, and the hybrid hasn't tested any other charge. The valence-band top is the perfect cell's highest level, moved by r²SCAN's step from its k-point to the true top, and the gap of 1.3 eV is DD-RSH-CAM's by our DFT code. DD-RSH-CAM's share of exact exchange falls from 100% at short range to 8% at long range, which is the inverse of the crystal's electronic permittivity, and is half way between at 0.4 Å. Where a band edge is made of d levels whose shell isn't full, DD-RSH-CAM's gap can be far too wide: by 1 to 3 eV in the monoxides from MnO to NiO (Liu et al., 2020, J. Phys.: Condens. Matter 32, 015502). In our tests it is 0.7 eV too wide in TiO₂, whose shell is empty, and in LiCoO₂, whose cobalt has no moment, it is 6.5 eV where HSE06 gives 4.2.", "Each charge's spin was chosen in PBEsol, at a k-point that splits degenerate levels, so a higher one may be the true one."], "caution": "Some of these results are doubtful; see the notes after them.", "values": {"host_band_gap_eV": 1.34, "stable_charges": [0, -1, -2], "transition_levels": [{"charges": "0/-1", "above_valence_band_eV": 0.64, "below_conduction_band_eV": 0.7}, {"charges": "-1/-2", "above_valence_band_eV": 1.08, "below_conduction_band_eV": 0.26}]}, "structure": {"cell": {"a": 3.24, "c": 19.014}, "sites": [["Mo", "3a", 0, 0, 0], ["Se", "3a", 0, 0, 0.4223], ["S", "3a", 0, 0, 0.2534]], "relaxed_in": "r²SCAN+rVV10", "starting_structure": "a calculated one from the Open Quantum Materials Database"}, "ground_state": {"method": "r²SCAN+rVV10", "program": "our DFT code", "energy_above_hull_meV_per_atom": 7, "magnetic_order": "none"}, "notes_on_the_results": {"notes": ["As the Fermi level rises through the gap, the defect's charge goes from 0 to −1, then −2. (0/−1) lies 0.64 eV above the valence-band top and 0.70 eV below the conduction-band bottom. (−1/−2) lies 1.08 eV above the valence-band top and 0.26 eV below the conduction-band bottom. No positive state was found to be stable in the gap.", "Counting from the valence-band top, the study from r²SCAN+rVV10's energies, in HSE06's gap of 1.4 eV, has (0/−1) at 0.74 eV; (−1/−2) at 1.21 eV. That puts (0/−1) 0.62 eV and (−1/−2) 0.15 eV below HSE06's conduction-band bottom.", "At a charge of 0, its 3 nearest Mo (at first 2.52 Å away) move by under 0.05 Å on average. At a charge of −1, with one unpaired electron and 76% of the atoms' spin on three Mo, its 3 nearest Mo (at first 2.52 Å away) move by under 0.05 Å on average. At a charge of −2, with two unpaired electrons and 72% of the atoms' spin on three Mo, its 3 nearest Mo (at first 2.52 Å away) move about 0.05 Å outwards.", "That near the conduction-band bottom, and at so high a charge, (−1/−2) may not lie in the gap at all, given the error of the correction for the cell's size.", "The remaining notes are on the crystal's structure and ground state.", "At its size, the gap in r²SCAN+rVV10 is typically 20 to 40% too narrow, by our tests, and can be under half the real one."]}, "run_times": {"this_property": ["Our DFT code, r²SCAN DFPT permittivity and Born charges with their ground state (3 atoms, 338 k-points, further k-points of its own for the field's response): 17 s on 4 vCPUs (AMD EPYC).", "Our DFT code, RPA@r²SCAN dielectric matrix at one q-point with its ground state (3 atoms, 16 k-points, 517 empty bands, 150 eV screening cutoff): 5 s on 4 vCPUs (AMD EPYC).", "Our DFT code, DD-RSH-CAM single point, 2 runs (3 atoms, 432 k-points): 21 to 23 s each on 16 vCPUs (AMD EPYC).", "Our DFT code, DD-RSH-CAM's screened stand-in single point with band energies (3 atoms, 432 k-points, bands at 4 k-points): 53 s on 16 vCPUs (AMD EPYC).", "Our DFT code, r²SCAN single point, 2 runs (3 atoms): 4 s (196 k-points) and 4 s (722 k-points) on 4 vCPUs (AMD EPYC).", "Our DFT code, r²SCAN single point with band energies, 3 runs (3 atoms): from 3 s (196 k-points, bands at 37 k-points) to 7 s (432 k-points, bands at 4 k-points) on 4 vCPUs (AMD EPYC), summing to 15 s.", "Our DFT code, HSE06 single point with band energies (3 atoms, 432 k-points, bands at 3 k-points): 31 s on 16 vCPUs (AMD EPYC).", "Our DFT code, r²SCAN DFPT Γ-point phonons, permittivity and Born charges with their ground state (3 atoms, 338 k-points, further k-points of its own for the field's response): 37 s on 4 vCPUs (AMD EPYC).", "pydefect, finite-size charge corrections, 19 runs: 2 to 3 s each on 4 vCPUs, summing to 49 s.", "Its runs, timed or not, include those on the perfect crystal, and the semilocal search for the defect's structures."]}}